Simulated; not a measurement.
{"formula": "BaMg4Ga2", "space_group": "Cmmm", "property": "electric field gradients and quadrupole couplings", "method": {"name": "r²SCAN", "program": "dft", "known_error": "In our tests on 74 crystals, 83 quadrupole couplings of various elements lay typically 10% from the measured ones, and within 25% four times in five, though small ones can be far off."}, "notes": ["The gradients are for atoms at rest. Vzz is the tensor's principal value of largest size. A coupling is the size of eQVzz/h, for the isotope's tabulated quadrupole moment Q (Stone, IAEA, INDC(NDS)-0833, 2021). A site's number counts its element's sites in the structure's order."], "caution": "Some of these results are doubtful; see the notes after them.", "values": {"sites": {"Ba": {"Vzz_1e21_V_per_m2": 5.19, "asymmetry": 0.03, "isotope": "137Ba", "quadrupole_coupling_size_MHz": 29.6, "highest_NQR_line_MHz": 14.8}, "Mg1": {"Vzz_1e21_V_per_m2": 0.84, "asymmetry": 0.77, "isotope": "25Mg", "quadrupole_coupling_size_MHz": 4.02, "highest_NQR_line_MHz": 1.11}, "Mg2": {"Vzz_1e21_V_per_m2": -0.93, "asymmetry": 0.38, "isotope": "25Mg", "quadrupole_coupling_size_MHz": 4.47, "highest_NQR_line_MHz": 1.3}, "Ga": {"Vzz_1e21_V_per_m2": 3.79, "asymmetry": 0.12, "Vzz_axis": "along b (towards a neighbouring Ga)", "isotope": "69Ga", "quadrupole_coupling_size_MHz": 15.7, "highest_NQR_line_MHz": 7.85}}}, "structure": {"cell": {"a": 4.699, "b": 15.766, "c": 4.713}, "sites": [["Ba", "2a", 0, 0, 0], ["Mg", "4i", 0, 0.3183, 0], ["Mg", "4j", 0, 0.1821, 0.5], ["Ga", "4j", 0, 0.416, 0.5]], "relaxed_in": "r²SCAN", "starting_structure": "a calculated one from the Alexandria database"}, "ground_state": {"method": "r²SCAN", "program": "dft", "energy_above_hull_meV_per_atom": 21, "magnetic_order": "none"}, "notes_on_the_results": {"notes": ["By Löwdin's projections, Ga's p orbital along the axis of Vzz holds 0.93 electrons, and the two across it 1.04 each on average. These counts move charge from anions to cations, so they compare only between sites with like neighbours, and to about 0.03 electron. In our tests an imbalance of under 0.2 electron followed the gradient poorly.", "At Ba, Mg1 and Mg2, a coarser mesh of k-points may change the gradient by up to a quarter, or by 0.04 × 10²¹ V/m² where it is small."]}, "run_times": {"this_property": ["r²SCAN single point with electric field gradients, 2 runs (7 atoms): 10 s (1,080 k-points) and 16 s (2,496 k-points) on 16 vCPUs (AMD EPYC).", "r²SCAN single point (7 atoms, 576 k-points): 20 s on 4 vCPUs (AMD EPYC).", "Together these used 8.3 vCPU-minutes."]}}